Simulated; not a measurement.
{"material": "amorphous Fe₇₈B₁₂W₁₀", "nominal_atomic_percent": {"B": 12.0, "Fe": 78.0, "W": 10.0}, "how_its_cells_were_made": "The learned potential PET-OMat-S 1.0 cooled 4 melts of about 100 atoms (starting temperature 3700 to 4200 K) at 100 to 110 K/ps, with its pressure corrected to DFT's, to 45% of their starting temperature, and then to 300 K in a few ps. VASP, in r²SCAN at one k-point, with collinear spin from a ferromagnetic start, then relaxed each glass's atoms and volume at 0 K. So fast a quench leaves more disorder than a real glass has, and the composition may really crystallise or unmix.", "cell": "Number 2 of 4. One cell's values scatter about the glass's.", "atoms_in_the_cell": {"B": 12, "Fe": 78, "W": 10}, "structure": {"method": "A learned potential's quench, relaxed in r²SCAN by VASP.", "cubic_cell_side_angstrom": 10.494, "positions_angstrom": {"B": [[5.53, 2.35, 2.86], [3.17, 8.97, 7.68], [5.6, 1.02, 7.49], [0.52, 8.98, 9.09], [6.9, 6.26, 2.58], [5.9, 6.85, 5.48], [9.49, 1.36, 9.47], [4.1, 10.33, 4.04], [7.02, 9.72, 5.05], [0.43, 9.49, 4.73], [0.66, 6.67, 3.74], [4.11, 2.96, 1.82]], "Fe": [[7.78, 5.88, 4.45], [7.69, 6.3, 0.71], [6.8, 2.56, 6.65], [7.57, 2.32, 2.42], [1.97, 8.32, 0.43], [7.14, 3.87, 0.01], [2.58, 4.36, 6.45], [3.54, 0.7, 7.66], [3.05, 1.61, 4.92], [10.11, 5.1, 4.41], [5.73, 0.04, 9.39], [8.37, 4.54, 2.34], [4.72, 5.1, 5.86], [9.19, 5.8, 6.59], [9.8, 7.8, 7.79], [9.64, 4.89, 0.08], [5.19, 9.32, 7.33], [3.99, 6.73, 0.95], [6.36, 3.56, 4.42], [3.43, 1.64, 0.08], [8.87, 9.47, 3.83], [5.75, 4.47, 2.01], [4.44, 9.76, 0.71], [0.19, 3.81, 6.55], [6.95, 5.17, 6.47], [4.4, 2.77, 6.55], [7.35, 1.76, 8.87], [2.03, 6.85, 2.29], [1.58, 3.74, 0.16], [7.28, 10.47, 7.08], [5.93, 7.88, 1.47], [0.25, 2.99, 8.77], [4.03, 3.55, 3.93], [5.81, 4.38, 8.32], [5.43, 0.73, 5.41], [0.45, 0.38, 8.17], [8.56, 3.62, 5.42], [9.32, 6.79, 2.58], [5.03, 2.33, 8.93], [3.58, 5.67, 8.4], [7.02, 7.98, 3.81], [10.07, 0.62, 2.43], [2.05, 10.45, 1.38], [9.87, 7.69, 5.03], [3.97, 1.03, 2.53], [3.11, 9.81, 5.76], [4.28, 4.14, 10.45], [2.09, 8.03, 4.5], [3.64, 7.32, 6.43], [5.69, 1.93, 0.82], [5.69, 6.06, 9.98], [9.38, 9.86, 6.19], [1.66, 1.97, 6.88], [9.22, 1.65, 7.11], [1.37, 3.35, 4.49], [9.68, 2.63, 0.86], [8.06, 6.2, 8.78], [0.46, 8.68, 2.6], [1.06, 1.46, 10.33], [0.36, 5.46, 8.54], [1.18, 9.0, 6.78], [1.9, 5.94, 10.43], [3.04, 4.69, 1.98], [1.85, 7.49, 8.53], [3.57, 8.78, 2.73], [2.44, 9.99, 9.39], [1.87, 10.47, 3.67], [7.61, 7.93, 6.39], [10.37, 10.03, 0.26], [8.84, 9.86, 8.85], [2.42, 5.49, 4.29], [0.23, 1.13, 5.09], [2.79, 3.21, 8.62], [5.07, 8.73, 4.85], [0.51, 4.81, 2.18], [4.23, 8.07, 9.33], [5.74, 6.86, 7.63], [9.77, 2.83, 3.41]], "W": [[6.99, 8.35, 9.5], [7.9, 0.7, 0.55], [8.31, 8.84, 1.42], [4.77, 6.4, 3.59], [10.06, 7.39, 10.41], [8.0, 1.21, 4.67], [1.14, 6.39, 6.3], [6.3, 10.4, 2.88], [8.53, 3.87, 8.2], [1.78, 2.35, 2.31]]}}, "density": {"method": "The volume that VASP's r²SCAN gave after the learned potential's quench.", "known_error": "Against 31 measured amorphous metals it was 3% high on average, and its root-mean-square error in a change was 9%.", "g_per_cm3": 9.09}}